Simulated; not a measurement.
{"formula": "Dy2Rh3Si5", "space_group": "C2/c", "property": "plasma frequency and Fermi velocity", "method": {"name": "r²SCAN", "program": "Our DFT code and BoltzTraP2 26.3.1", "known_error": "In our tests on 28 metals, its plasma frequencies missed the measured ones by 13% in the median and were mostly too high, most of all in the magnets Fe and FeSn, at 1.7 and 2.6 times the measured."}, "notes": ["BoltzTraP2 interpolated the bands from 4048 irreducible k-points. The sums over the Fermi surface are at 300 K, without spin–orbit coupling. The plasma frequency is Drude's, unscreened. All electrons are taken to have one mean free path λ, which isn't calculated. Correlations that make electrons heavier are left out.", "The remaining notes are on the crystal's structure and ground state.", "Dy is calculated as trivalent, with its 4f electrons held in the core, so their moment and levels are left out. Its PAW file is pslibrary's, regenerated with an added f projector that was set by agreement with VASP."], "values": {"plasma_frequency_eV": 2.22, "rms_fermi_velocity_1e5_m_per_s": 2.77, "resistivity_times_mean_free_path_1e-16_ohm_m2": 32.8, "lowest_plasma_frequency_eV": 2.11, "highest_plasma_frequency_eV": 2.37, "resistivity_times_mean_free_path_along_best_axis_1e-16_ohm_m2": 27.5, "resistivity_times_mean_free_path_along_worst_axis_1e-16_ohm_m2": 44.1}, "structure": {"cell": {"a": 11.056, "b": 11.754, "c": 5.654, "beta": 118.2}, "sites": [["Dy", "8f", 0.2325, 0.1341, 0.2382], ["Rh", "4e", 0, 0.5021, 0.25], ["Rh", "8f", 0.1009, 0.1396, 0.6264], ["Si", "4e", 0, 0.0116, 0.25], ["Si", "4e", 0, 0.2759, 0.25], ["Si", "4e", 0, 0.7109, 0.25], ["Si", "8f", 0.1614, 0.3955, 0.1609]], "relaxed_in": "r²SCAN", "starting_structure": "a calculated one from the Materials Project"}, "ground_state": {"method": "r²SCAN", "program": "our DFT code", "energy_above_hull_meV_per_atom": 0, "magnetic_order_without_4f_moments": "none"}, "notes_on_the_results": {"notes": ["The plasma frequency is 2.37 eV along b, 2.17 along c and 2.11 normal to the bc plane, with a root mean square of 2.22. On their own k-mesh, these sums have 0.40 states per eV and atom at the Fermi level.", "The resistivity times λ is 27.5 × 10⁻¹⁶ Ω m² along b, 30.9 at 20° from [10−1] and 44.1 at 19° from [101], with a harmonic mean of 32.8."]}, "run_times": {"this_property": ["Our DFT code, r²SCAN single point with band energies, 13 runs (20 atoms, 144 k-points): from 18 s (bands at 73 k-points) to 1.7 min (bands at 1,012 k-points) on 16 vCPUs, summing to 12 min.", "BoltzTraP2, band interpolation and Boltzmann transport, 4 runs (20 atoms, 6 bands): from 3 s (73 irreducible k-points) to 12 s (1,455 irreducible k-points) on 4 vCPUs (AMD EPYC), summing to 22 s.", "BoltzTraP2, band interpolation and Boltzmann transport (20 atoms, 6 bands, 4,048 irreducible k-points): 38 s on 32 vCPUs (AMD EPYC).", "Together these used 3.4 vCPU-hours."]}}